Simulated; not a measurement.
{"formula": "Sr8Ge3N4", "space_group": "Cc", "property": "refractive index and optical absorption", "method": {"name": "r²SCAN+rVV10 by independent particles, moved to HSE06's gap, without excitons, local fields, phonons or spin–orbit coupling", "program": "dft", "known_error": "In our tests on 54 crystals with direct gaps over 1.2 eV, it missed the refractive index measured below the gap by 3% on average, while Abbe numbers were about a quarter too high, and absorption near the edge was often only half the measured."}, "caution": "The crystal's structure or ground state is in some doubt; see the notes after the results.", "structure": {"cell": {"a": 10.058, "b": 17.043, "c": 9.993, "beta": 117.89}, "sites": [["Sr", "4a", 0, 0.0215, 0], ["Sr", "4a", 0.0179, 0.2056, 0.5859], ["Sr", "4a", 0.0637, 0.3927, 0.405], ["Sr", "4a", 0.0781, 0.2393, 0.9593], ["Sr", "4a", 0.2352, 0.43, 0.1575], ["Sr", "4a", 0.2976, 0.1179, 0.4703], ["Sr", "4a", 0.3859, 0.0859, 0.1735], ["Sr", "4a", 0.3938, 0.2964, 0.6782], ["Ge", "4a", 0.2191, 0.0633, 0.8121], ["Ge", "4a", 0.2183, 0.279, 0.3119], ["Ge", "4a", 0.2295, 0.3996, 0.825], ["N", "4a", 0.0483, 0.33, 0.1527], ["N", "4a", 0.1422, 0.2405, 0.4422], ["N", "4a", 0.2972, 0.2012, 0.2401], ["N", "4a", 0.3588, 0.3578, 0.4214]], "relaxed_in": "r²SCAN+rVV10", "starting_structure": "a calculated one from the Open Quantum Materials Database"}, "values": {"refractive_index_at_long_wavelengths": 3.03, "electronic_permittivity": 9.2, "refractive_index_at_589_nm": 3.64, "refractive_index_at_589_nm_by_polarisation": {"nearly perpendicular to the bc plane": 3.52, "along b": 3.77, "at 6° from c": 3.71}, "birefringence_at_long_wavelengths": 0.169, "birefringence_at_589_nm": 0.255, "abbe_number": null, "onset_of_direct_absorption_at_1_per_μm_eV": 1.1, "onset_above_band_gap_eV": 0.28, "onset_of_direct_absorption_at_10_per_μm_eV": 1.79, "direct_absorption_at_589_nm_per_μm": 37, "efficiency_of_an_ideal_solar_cell_0.5_μm_thick_by_direct_absorption_percent": 22.4}, "ground_state": {"method": "r²SCAN+rVV10", "program": "dft", "energy_above_hull_meV_per_atom": 0, "magnetic_order": "none"}, "notes_on_the_results": {"notes": ["Every transition is moved up by 0.15 eV, which makes the least direct gap 0.82 eV, as in HSE06. That is also its band gap.", "The transition across r²SCAN+rVV10's least direct gap, at Γ, is allowed: its Kane energy 2|p|²/m is 1.22 eV, as a mean over polarisations.", "Some polarisation reaches 1 per μm at 0.85 eV, and at 1.38 eV all of them do, a spread of 0.53 eV. The first polarisation lies nearly perpendicular to the bc plane and the last along b, 90° apart.", "Up to 8 eV, the mean ε₂, smoothed by 0.1 eV, has a peak of 12 at 2.5 eV.", "Light of 589 nm lies above the direct gap, so the index there is the real part of a complex one, which we haven't tested and which can change fast with the wavelength. The mean index doesn't rise from 656 nm to 486, where it is 4.17 and 3.13, so it has no Abbe number.", "Sunlight (AM1.5G) offers 53.3 mA/cm² above the band gap of 0.82 eV, of which a film 500 nm thick on a mirror, with no reflection at its front, absorbs 45.8. With only the radiative loss of a perfect absorber with that gap, a film's efficiency would be 22.4%.", "The onsets share the error of HSE06's gap. In our tests on 27 semiconductors to which it gave under 1 eV, HSE06 missed the measured gap by 0.2 eV on average.", "The remaining notes are on the crystal's structure and ground state.", "At its size, the gap in r²SCAN+rVV10 is typically 20 to 40% too narrow, by our tests, and can be under half the real one."]}, "run_times": {"this_property": ["HSE06 single point with band energies (30 atoms, 18 k-points, bands at 4 k-points): 51 s on 32 vCPUs (Intel Xeon).", "r²SCAN+rVV10 single point with independent-particle optics (30 atoms, 48 k-points, 12-point k-mesh for the optics, 359 bands, k·p interpolation between the k-points): 2.3 min on 16 vCPUs (Intel Xeon).", "r²SCAN+rVV10 single point with independent-particle optics (30 atoms, 48 k-points, 1 k-point for the optics, 125 empty bands): 64 s on 16 vCPUs (AMD EPYC).", "Together these used 81 vCPU-minutes."]}}